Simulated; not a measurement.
{"material": "amorphous Al₇₇Y₁₂K₁₁ oxide", "nominal_atomic_percent": {"Al": 32.22, "K": 4.6, "O": 58.16, "Y": 5.02}, "how_its_cells_were_made": "The learned potential PET-MAD-S 1.6 cooled 6 melts of about 100 atoms (starting temperature 3100 to 3900 K) at 68 to 86 K/ps, with its pressure corrected to DFT's, to 45% of their starting temperature, and then to 300 K in a few ps. VASP, in r²SCAN+rVV10 without spin, then relaxed each glass's atoms and volume at 0 K. Springs kept the hot anions from pairing. So fast a quench leaves more disorder than a real glass has, and the composition may really crystallise or unmix.", "cells": 6, "density": {"method": "The volume that VASP's r²SCAN+rVV10 gave after the learned potential's quench.", "known_error": "It was 4% from the measured density (root mean square) in 45 oxide glasses and dense films.", "g_per_cm3": 3.18}, "thermal_conductivity": {"method": "Calculated by the harmonic theory of Allen and Feldman, in r²SCAN+rVV10 without spin, by our plane-wave PAW DFT code. That relaxed each cell's atoms again at its volume, to 0.003 eV/Å, and found its force constants by perturbation theory, at 500 eV and Γ. They were interpolated to 4×4×4 wavevectors, with the long-ranged forces of the Born charges. A mode's diffusivity sums its couplings to the others by the heat flux, and we gave that sum's delta function a Gaussian's standard deviation of 1.3 to 1.4 meV, which is four spacings of the lower half of the modes. The modes have Bose–Einstein statistics, and the structure is frozen at every temperature. Anharmonicity, the long free paths of sound waves, any electrons' heat and a film's interfaces are left out.", "known_error": "It usually reads low, and it failed its check on films. For about 55 bulk oxide glasses at room temperature, it gave a median 0.8 of the measured value, and 0.65 to 1.1 for eight in ten. About a quarter of those were measured as diffusivities, which we multiplied by our own heat capacities. For 19 oxide and nitride films the median was 0.8 too, but that range was 0.5 to 1.6, and it predicted the changes between one laboratory's films no better than assuming none. In–Zn and In–Ga–Zn oxides read 0.45 to 0.75, and no oxide of Hf or Zr could be checked. Other temperatures are nearly unchecked, and the cold values can be much lower still, as Si₃N₄'s was at 100 K.", "numerical_tests": "In tests on three to fourteen oxide cells each, other k-points, a higher cutoff or HSE06 moved the value at 300 K by under 2%. Twice the atoms moved Al₂O₃'s by 2%, and SiO₂'s by −1 ± 8%. VASP's force constants, with our own sum, agreed within 3% in two cells.", "cautions": ["Some of these results are doubtful; see the notes after them."], "at_300_k_w_per_m_k": 1.05, "its_standard_error_over_the_cells": 0.03, "by_cell_at_300_k_w_per_m_k": {"1": 1.01, "2": 1.14, "3": 1.06, "4": 0.958, "5": 1.05, "6": 1.1}, "thermal_diffusivity_at_300_k_mm2_per_s": 0.475, "by_temperature_w_per_m_k": {"100 K": 0.456, "150 K": 0.679, "200 K": 0.844, "250 K": 0.965, "300 K": 1.05, "400 K": 1.17, "500 K": 1.24, "600 K": 1.28}, "notes_on_the_results": {"cautions": ["In cell 6, some interpolated modes away from Γ are imaginary, and are left out."]}}, "minimum_thermal_conductivity": {"method": "Cahill and Pohl's formula, for comparison, with the speeds of sound from Voigt's averages of VASP's r²SCAN+rVV10 elastic constants. For those a learned potential proposed how the ions follow a strain.", "known_error": "For about 75 oxides and nitrides, the value at 300 K was a median 1.0 times the measured one, and 0.7 to 1.6 for eight in ten. Such cells' Young's moduli average about a fifth under the measured ones, so the speeds are probably a tenth low.", "longitudinal_and_transverse_speeds_km_per_s": [6.92, 3.83], "at_300_k_w_per_m_k": 1.2, "at_high_temperature_w_per_m_k": 1.5}, "thermodynamics": {"method": "Our harmonic sums over the same r²SCAN+rVV10 modes of our DFT code, at constant volume.", "known_error": "They weren't checked against measurements. They leave out anharmonicity, expansion, the glass transition and the configurational entropy.", "heat_capacity_j_per_g_k": {"100 K": 0.244, "150 K": 0.392, "200 K": 0.517, "250 K": 0.618, "300 K": 0.698, "400 K": 0.807, "500 K": 0.873, "600 K": 0.914}, "vibrational_entropy_at_300_k_j_per_k_and_mole_of_atoms": 15.8, "zero_point_energy_mev_per_atom": 83.7}, "vibrations": {"method": "Our sums over the same harmonic r²SCAN+rVV10 modes and Allen–Feldman diffusivities of our DFT code, with the cells pooled. A participation ratio is 1 where all atoms share a mode's energy equally.", "known_error": "They weren't checked against measurements. In four cells of various glasses, VASP's wavenumbers agreed within about 5 cm⁻¹ (root mean square). So small a cell describes the lowest band poorly, and overstates a localised mode's participation ratio.", "columns": ["per cent of the modes", "their mean diffusivity in mm²/s", "per cent of the conductivity at 300 K", "their mean participation ratio at Γ", "per cent of the infrared intensity at Γ, by the Born charges of every cell"], "by_wavenumber_per_cm": {"0 to 100": [5.2, 0.767, 12.3, 0.15, 0.7], "100 to 200": [14.4, 0.568, 24.3, 0.34, 3.2], "200 to 300": [14.8, 0.531, 21.6, 0.48, 5.6], "300 to 400": [14.0, 0.5, 17.3, 0.49, 8.4], "400 to 500": [11.4, 0.41, 10.1, 0.43, 11.3], "500 to 600": [9.7, 0.322, 5.7, 0.36, 13.3], "600 to 700": [9.9, 0.282, 4.1, 0.33, 18.9], "700 to 800": [8.8, 0.239, 2.5, 0.27, 19.7], "800 to 900": [8.1, 0.234, 1.7, 0.19, 13.4], "900 to 1000": [3.3, 0.196, 0.5, 0.09, 4.5], "1000 to 1100": [0.4, 0.095, 0.0, 0.02, 1.0]}}, "dielectric_response": {"method": "Perturbation theory in r²SCAN+rVV10 by our DFT code, on a shifted 2×2×2 mesh, with the ions' part from the harmonic modes at Γ. One soft mode can dominate that part in a cell, so these are medians over every cell.", "known_error": "These weren't themselves checked against measurements. In 356 oxide cells both constants were a median 2% above those of a method in VASP, whose static constant erred by about 25% against measured oxides. That one was 1.6 to 1.8 times too high for five of nine films with much La or Zr, and only 0.4 to 0.6 of the four highest measured constants, those of Nb₂O₅, SrTa₂O₆, LaLuO₃ and a bismuth borate.", "electronic_dielectric_constant": 2.79, "static_dielectric_constant": 8.43, "mean_born_charges_e": {"Al": 2.64, "K": 1.21, "O": -1.86, "Y": 3.49}}, "run_times": ["r²SCAN+rVV10 relaxation, perturbation theory with a field and Allen–Feldman sums in our DFT code, 6 runs (100 to 101 atoms): 342 to 511 s each on 16 vCPUs (AMD EPYC)."]}